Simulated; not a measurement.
{"step": "CHOH* → HCO* + H*", "face": "Ni₂Al₃(10-11)", "about": "Part of a network of reactions for the thermal atomic layer deposition of Ni2Al3 on itself. The slab was cut from the crystal at rev-vdW-DF2's lattice (a = 4.023, c = 4.895 Å), and is 8.5 Å thick, with its lowest 56% of atoms held and Al outermost. In rev-vdW-DF2 it had the lowest surface energy of 27 endings of 9 low-index faces that aren't polar, each in its smallest cell, at chemical potentials midway between those of the film's equilibria with its two neighbouring solids. In rev-vdW-DF2's tests of this slab with Cl, CO and an adatom, a finer k-mesh than the energies' moved an energy of adsorption by up to 0.01 eV (0.9%), a wider cell (where the site was the same) by 0.01 eV (0.9%), and more held layers by 0.04 eV (2.9%), where the percentages are of those energies' mean size.", "method": "Plane-wave PAW DFT in our DFT code. rev-vdW-DF2 made the structures and vibrations, from starts that learned potentials proposed, and r²SCAN+rVV10, optB88-vdW and RPBE are single points on those structures. optB88-vdW is close kin to rev-vdW-DF2, so their agreement shows little, and RPBE has no dispersion, so it binds large fragments too weakly. A star marks what is adsorbed. Each fragment is alone in its cell on a clean face, where a film that grows is crowded and rough. Energies are electronic, with no zero-point energy unless they say so. The slab is Al60Ni30, with its lowest 50 atoms held, in a cell of 1.21 nm² by 25 Å, with a dipole correction. Its k-mesh is 2×2 shifted for structures and 3×3 for energies, which are extrapolated from a Gaussian smearing of 0.2 eV. Each energy had a search for lower electronic states. rev-vdW-DF2's also tested for a magnet, and the other methods have spin only where it found one. Wavenumbers are with the slab held still, so by the reduced mass the stretch of a bond to one of its atoms is too low, by up to about half where that atom is much the lighter. Reactants and products are each at their lowest found, and apart, from runs that aren't among those timed here. Atoms count as bonded within 1.22 times the sum of their covalent radii plus 0.1 Å, and hollows of different stacking aren't told apart.", "search": "The learned potential PET-MAD began 18 scans and 40 guesses with the bonds half made, and refined the lowest, which it also tried at 24 other places. Another learned potential climbed from 32 copies of the lowest tops. DFT tried 2 of the lowest paths, and a lower one may exist. Moves between sites and conformers are taken to be faster than the step. One calculator jumped between all these structures, which is the likely cause of any warning on its trajectory's energy.", "known_errors": ["Against 15 barriers of small molecules on Ru, Rh, Ir and NiAl, derived from measurements (three are those of functionals that match molecular beams, one of them RPBE), the mean absolute error was 0.41 eV (46% of the mean size) in rev-vdW-DF2, 0.50 (55%) in r²SCAN+rVV10, 0.35 (39%) in optB88-vdW and 0.16 (18%) in RPBE. On average rev-vdW-DF2 put the 7 from the gas 0.56 eV (77%) too low, the 5 splittings on the surface 0.29 eV (31%) too low and the 3 recombinations 0.28 eV (22%) too high. In rev-vdW-DF2, 29 differences between them of over 0.2 eV (0.87 on average) were 58% off, and 86% had the right sign. So rev-vdW-DF2 missed our pass mark (0.2 eV and 25%, with differences under 50% off and 85% right in sign). RPBE met it. Trends between faces are barely tested. No measured case had a halogen, a precursor or a large ligand, or was on Mo or a silicide.", "A random 162 steps were searched again on PET-MAD alone, about three times as hard and from another seed. In rev-vdW-DF2 its top was over 0.1 eV lower (about 14% of a typical barrier) in 24, and that much higher in 11. Only 10 of the lower ones were converged saddles that lead to the products, and those were at most 0.5 eV lower.", "As a test of the program alone, VASP made r²SCAN+rVV10 single points on the same structures for 1099 steps of smaller fragments without spin. Its barriers differed from our DFT code's by a mean 0.004 eV (0.6% of their mean size), and by at most 0.03."], "outcome": "The top is a saddle that was converged on DFT's forces, with a negative curvature along its mode. DFT relaxations from its two sides gave the structures before and after it. Those could stop at 0.05 eV/Å, so either may be a shelf and no true minimum.", "top_above_the_reactants_eV": {"rev-vdW-DF2": 0.65, "r²SCAN+rVV10": 0.71, "optB88-vdW": 0.65, "RPBE": 0.81, "range": "0.16 eV, 23% of their mean size (0.06 eV without RPBE)"}, "reaction_energy_eV": {"rev-vdW-DF2": -1.54, "r²SCAN+rVV10": -1.72, "optB88-vdW": -1.65, "RPBE": -1.31, "range": "0.41 eV, 26% of their mean size (0.18 eV without RPBE)", "signs": "agree"}, "rates": {"about": "By transition-state theory, at kT/h over the highest in free energy of the top and the two sides, with no tunnelling, diffusion or count of equivalent paths. Where two fragments meet, a constant is per site, and is to be multiplied by both coverages. The adsorbate's atoms vibrate harmonically on a rigid slab, with imaginary modes and those under 50 cm⁻¹ raised to that, which understates the entropy of what is loosely bound.", "°C": [200, 300, 400], "forward": {"rev-vdW-DF2_zero_point_change_to_the_top_eV": -0.17, "rev-vdW-DF2_prefactor_over_the_top_at_300_°C_per_s": "5.3e+12", "log10_rate_constant_per_s": {"rev-vdW-DF2": [7.5, 8.5, 9.1], "r²SCAN+rVV10": [7.0, 8.0, 8.7], "optB88-vdW": [7.6, 8.5, 9.2], "RPBE": [5.8, 7.0, 7.9], "range": [1.8, 1.5, 1.3], "range_without_RPBE": [0.6, 0.5, 0.5]}}, "backward": {"rev-vdW-DF2_zero_point_change_to_the_top_eV": -0.04, "rev-vdW-DF2_prefactor_over_the_top_at_300_°C_per_s": "8.8e+12", "log10_rate_constant_per_s": {"rev-vdW-DF2": [-10.0, -5.9, -3.1], "r²SCAN+rVV10": [-12.5, -8.0, -4.9], "optB88-vdW": [-11.1, -6.8, -3.9], "RPBE": [-9.3, -5.4, -2.6], "range": [3.2, 2.6, 2.3], "range_without_RPBE": [2.5, 2.1, 1.8]}}}, "in_rev-vdW-DF2": {"apart": {"CHOH*": "C to 2 Al; O to 1 Al", "HCO*": "C to 2 Al; O to 2 Al", "H*": "H to 1 Al"}, "along_the_path": {"before": {"eV_against_the_top_on_the_structures_mesh": -0.31, "parting_O3–H4_Å": 0.99, "bonded": "C to 2 Al; O to 1 Al"}, "top": {"eV_against_the_top_on_the_structures_mesh": 0.0, "parting_O3–H4_Å": 1.29, "bonded": "C to 2 Al; O to 1 Al; H to 1 Al"}, "after": {"eV_against_the_top_on_the_structures_mesh": -1.89, "parting_O3–H4_Å": 2.74, "bonded": "C to 2 Al; O to 2 Al; H to 1 Al"}}, "at_the_top": {"bonds_to_the_slab_Å": {"C1–Al(s)": [1.95, 2.09], "O3–Al(s)": [1.89], "H4–Al(s)": [1.83]}, "own_bonds_Å": {"C1–H2": 1.1, "C1–O3": 1.46}, "bader_charge_e": -2.17, "bader_charges_e": {"C1": -0.88, "H2": 0.02, "O3": -1.18, "H4": -0.14}, "work_function_eV": {"clean": 3.87, "with_it": 4.09}, "largest_move_of_a_slab_atom_Å": 0.66, "wavenumbers_cm-1": "1342i 253 260 388 416 538 698 872 981 1072 1202 2951", "structure_Å": "C1 0.00 0.00 1.41; H2 0.30 -0.43 2.38; O3 -0.67 1.27 1.63; H4 0.26 2.17 1.66; Al(s) 1.62 -0.12 0.09; Al(s) -0.97 -1.06 0.09; Al(s) -1.60 1.81 0.08; Al(s) 1.30 2.76 0.28"}}, "run_times": ["a search for a fragment's poses with the learned potential PET-MAD (94 atoms): 197 s on 16 vCPUs (AMD EPYC).", "a search for a step's saddles with the learned potential PET-MAD (94 atoms): 714 s on 16 vCPUs (Intel Xeon).", "rev-vdW-DF2 search for a saddle and its ends in our DFT code, with the learned potential PET-MAD choosing the steps, 2 runs (94 atoms): 648 to 948 s each on 16 vCPUs (Intel Xeon).", "rev-vdW-DF2 relaxation of a slab in our DFT code (90 atoms): 31 s on 16 vCPUs (AMD EPYC).", "rev-vdW-DF2 single point on a slab in our DFT code, with a search for lower electronic states, 3 runs (90 to 94 atoms): 43 to 650 s each on 16 vCPUs (AMD EPYC, Intel Xeon).", "r²SCAN+rVV10 single point on a slab in our DFT code, with a search for lower electronic states, 2 runs (90 to 94 atoms): 135 to 511 s each on 16 vCPUs (AMD EPYC, Intel Xeon).", "optB88-vdW single point on a slab in our DFT code, with a search for lower electronic states, 2 runs (90 to 94 atoms): 32 to 117 s each on 16 vCPUs (AMD EPYC, Intel Xeon).", "RPBE single point on a slab in our DFT code, with a search for lower electronic states, 2 runs (90 to 94 atoms): 42 to 73 s each on 16 vCPUs (AMD EPYC, Intel Xeon).", "searches for saddles and their ends with a learned potential, and not DFT (94 atoms): 15 s on one shared H100.", "rev-vdW-DF2 force constants of an adsorbate by finite differences in our DFT code (94 atoms): 347 s on 16 vCPUs (AMD EPYC)."]}